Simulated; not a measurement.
{"material": "amorphous Nb₀.₆Si₀.₄O₂.₃ on GaN", "family": "amorphous insulators on GaN and silicon carbide", "design": {"channel": "GaN", "host": "Nb", "guest": "Si", "share": 0.4, "nitrogen": 0}, "what": "one cell of amorphous Nb₀.₆Si₀.₄O₂.₃", "formula": "Nb18O69Si12", "method": "Quenched from the melt with the learned potential PET-MAD, which also gave the vibrations, and relaxed with its cell in r²SCAN (our DFT code). The gap with vibrations is from one snapshot, so its difference from the gap at rest is noisy. A gap is at Γ. It passes over one filled level for every 20 anions, and up to as many empty ones that are spread over fewer than ten atoms. The number of empty levels that are passed over is 0 in r²SCAN, 0 in HSE06, and in dielectric-dependent PBE0 0 at rest and 3 in the snapshot. So those four gaps may not all end on the same level. With no empty level passed over in each, and the same filled ones, the gaps would be 3.59, 4.64, 5.71 and 5.29 eV. Our DFT code is version 0.2.0, and VASP is version 6.6.1, in our patched build r10. PET-MAD gives forces in two ways, as the gradient of its energy and by a quicker direct prediction, which needn't agree with it. This cell was quenched with the gradient, and the glasses in the method's own check against measurements with the direct forces. The optical permittivity is from r²SCAN in VASP.", "check_against_measurements": {"summary": "Barriers for holes were compared with 18 photoemission values from three groups, mostly of simple oxides on GaN. A change of insulator within one group's values was 0.63 eV off, against 1.03 eV for predicting no change, but among the metal oxides alone it was hardly better than predicting no change. Barriers for electrons failed the same check (1.6 eV off, no better than no change), and oxynitrides, the interface's own dipole and the other properties are unchecked.", "properties": {"barrier for holes": {"bar": "missed, with an error in a change of 0.63 eV, where 0.5 was allowed and predicting no change gives 1.03", "least_change_taken_as_resolved": "0.65 eV"}}, "failed": {"barrier for electrons": "an error in a change of 1.63 eV, against a bar of 0.50 and 1.60 for predicting no change"}}, "known_limit": "Against 12 measured cases on GaN and SiC, ten of this method's conduction edges were within about 0.8 eV, as often high as low. MgO's was about 3 eV too low, and that of an oxide of Al and Ti 1.5 eV too high. So a change in the barrier for electrons between insulators was no better than predicting none.", "caveats": ["By our own rule, a cell is partly crystallised if its cations' strongest Bragg peak is over half a perfect crystal's. Glassy ones have 0.15 to 0.4 of it, and some lie between.", "The hybrid's gaps of these glasses can miss those of real films by about 2 eV either way. Silica's is 9.9 eV against a measured 8.9 (Afanas'ev and Stesmans, 2000), and MgO's barriers on GaN are 2.3 eV for holes and 0.1 for electrons, against a measured 1.2 and 2.8 (Supardan and colleagues, 2019)."], "quench_ps": 13.8, "partly_crystallised": false, "density_g_cm3": 3.41, "optical_permittivity_zz": 3.53, "gap_ev": {"r2scan": 3.588, "hse06": 4.639, "dielectric_dependent_pbe0": 5.713, "dielectric_dependent_pbe0_with_vibrations": 5.523}, "cations": {"Nb": {"anions_around": 5.333, "median_bond_angstrom": 1.94}, "Si": {"anions_around": 4.083, "median_bond_angstrom": 1.624}}, "largest_force_left_ev_angstrom": 0.111, "structure_from_learned_potential": {"lattice_angstrom": [[11.548, 0.0, 0.0], [0.0, 11.548, 0.0], [0.0, 0.0, 11.548]], "sites_fractional": [["O", 0.3324, 0.709, 0.68], ["O", 0.4483, 0.7871, 0.1914], ["O", 0.0707, 0.1928, 0.7991], ["Nb", 0.5441, 0.2366, 0.9563], ["Nb", 0.2361, 0.225, 0.3455], ["O", 0.7627, 0.833, 0.2547], ["Si", 0.9532, 0.2807, 0.3534], ["Nb", 0.7749, 0.1558, 0.1702], ["O", 0.2145, 0.5216, 0.4039], ["O", 0.2794, 0.1484, 0.7228], ["Si", 0.3149, 0.8207, 0.1516], ["O", 0.3564, 0.7202, 0.401], ["O", 0.6614, 0.5349, 0.0698], ["Nb", 0.3527, 0.0862, 0.0712], ["O", 0.0804, 0.2368, 0.3968], ["O", 0.8375, 0.0712, 0.0675], ["O", 0.8593, 0.2942, 0.4552], ["O", 0.3406, 0.3367, 0.4084], ["O", 0.6813, 0.1966, 0.5759], ["O", 0.2698, 0.7064, 0.0845], ["Nb", 0.3142, 0.0365, 0.603], ["Si", 0.2779, 0.5793, 0.6805], ["O", 0.7557, 0.4048, 0.6261], ["O", 0.9076, 0.3564, 0.8413], ["O", 0.0904, 0.5923, 0.2137], ["O", 0.9812, 0.4043, 0.2876], ["O", 0.9878, 0.5315, 0.4968], ["O", 0.2776, 0.9149, 0.4895], ["Nb", 0.5919, 0.9191, 0.2276], ["O", 0.3082, 0.9268, 0.0634], ["Si", 0.7956, 0.2797, 0.5787], ["O", 0.4836, 0.0576, 0.9681], ["Nb", 0.7369, 0.5651, 0.6658], ["O", 0.1967, 0.3419, 0.2212], ["Nb", 0.5987, 0.556, 0.9137], ["Si", 0.34, 0.469, 0.4532], ["Si", 0.2063, 0.193, 0.8366], ["O", 0.6654, 0.2248, 0.0525], ["O", 0.6452, 0.6027, 0.2855], ["Nb", 0.0756, 0.5983, 0.3757], ["O", 0.0866, 0.506, 0.8612], ["O", 0.446, 0.5921, 0.9756], ["Si", 0.2531, 0.8141, 0.3983], ["Si", 0.979, 0.2843, 0.7457], ["Nb", 0.4828, 0.6547, 0.311], ["Si", 0.023, 0.5144, 0.6341], ["O", 0.7525, 0.9874, 0.6228], ["O", 0.0227, 0.9085, 0.9702], ["O", 0.6214, 0.8962, 0.0712], ["O", 0.8553, 0.8006, 0.4814], ["O", 0.6852, 0.054, 0.2633], ["O", 0.2588, 0.9244, 0.7117], ["O", 0.6305, 0.9577, 0.8014], ["O", 0.2406, 0.119, 0.9516], ["O", 0.7505, 0.3554, 0.2202], ["O", 0.5517, 0.3912, 0.9082], ["Si", 0.3446, 0.5884, 0.0699], ["Nb", 0.7552, 0.7243, 0.3646], ["O", 0.9504, 0.6741, 0.9224], ["O", 0.2995, 0.5283, 0.8081], ["Si", 0.2132, 0.4582, 0.8921], ["O", 0.7102, 0.6206, 0.5218], ["O", 0.9144, 0.5653, 0.7059], ["O", 0.3364, 0.4895, 0.5908], ["O", 0.2419, 0.3246, 0.8679], ["O", 0.5815, 0.7968, 0.3611], ["O", 0.9109, 0.187, 0.261], ["O", 0.2677, 0.1351, 0.4834], ["O", 0.2438, 0.4922, 0.0302], ["O", 0.0446, 0.3773, 0.6592], ["O", 0.2755, 0.129, 0.2242], ["O", 0.4105, 0.84, 0.856], ["O", 0.891, 0.5149, 0.0826], ["O", 0.8623, 0.6132, 0.3054], ["O", 0.4022, 0.5629, 0.1958], ["O", 0.9736, 0.8651, 0.7203], ["O", 0.1919, 0.7613, 0.8507], ["Nb", 0.8372, 0.8512, 0.6343], ["Nb", 0.5571, 0.879, 0.9173], ["O", 0.5843, 0.1811, 0.7958], ["O", 0.767, 0.5345, 0.8711], ["O", 0.1414, 0.5894, 0.6467], ["O", 0.7567, 0.742, 0.7084], ["Nb", 0.6208, 0.0814, 0.6773], ["O", 0.6143, 0.7309, 0.9089], ["Nb", 0.9255, 0.5043, 0.9178], ["Nb", 0.0323, 0.8024, 0.8684], ["O", 0.4174, 0.2451, 0.0575], ["Nb", 0.0859, 0.4328, 0.1561], ["O", 0.1279, 0.7444, 0.4209], ["O", 0.8851, 0.2151, 0.6669], ["O", 0.4783, 0.0378, 0.6088], ["O", 0.0364, 0.3724, 0.0234], ["Nb", 0.7652, 0.5063, 0.1911], ["O", 0.4599, 0.5263, 0.4105], ["O", 0.2406, 0.8567, 0.265], ["O", 0.4697, 0.0167, 0.203], ["Si", 0.3, 0.8076, 0.776], ["O", 0.5934, 0.5621, 0.7425]]}, "structure_after_r2scan": {"lattice_angstrom": [[11.366, 0.35, -0.271], [0.35, 11.595, -0.007], [-0.271, -0.007, 11.519]], "sites_fractional": [["O", 0.3492, 0.7021, 0.6786], ["O", 0.4478, 0.7833, 0.1946], ["O", 0.0799, 0.1867, 0.7937], ["Nb", 0.5311, 0.2555, 0.951], ["Nb", 0.2093, 0.2295, 0.3537], ["O", 0.7619, 0.8472, 0.2822], ["Si", 0.9183, 0.2801, 0.3458], ["Nb", 0.7628, 0.1329, 0.1519], ["O", 0.2201, 0.5261, 0.4009], ["O", 0.2918, 0.1265, 0.734], ["Si", 0.3104, 0.8213, 0.1495], ["O", 0.366, 0.706, 0.3927], ["O", 0.6542, 0.5474, 0.0629], ["Nb", 0.3511, 0.0868, 0.0937], ["O", 0.0492, 0.2477, 0.4025], ["O", 0.8301, 0.0282, 0.0706], ["O", 0.8192, 0.2853, 0.4417], ["O", 0.3279, 0.3264, 0.4102], ["O", 0.6656, 0.2127, 0.5908], ["O", 0.2626, 0.7075, 0.0843], ["Nb", 0.3094, 0.028, 0.5989], ["Si", 0.303, 0.5725, 0.6713], ["O", 0.7579, 0.4132, 0.6234], ["O", 0.9209, 0.3564, 0.8323], ["O", 0.0826, 0.5838, 0.2255], ["O", 0.9147, 0.4078, 0.2796], ["O", 0.001, 0.5361, 0.5129], ["O", 0.3067, 0.9111, 0.4768], ["Nb", 0.5922, 0.9061, 0.2329], ["O", 0.3076, 0.9284, 0.063], ["Si", 0.7836, 0.2834, 0.5755], ["O", 0.4802, 0.0442, 0.9786], ["Nb", 0.7404, 0.5701, 0.6728], ["O", 0.1464, 0.342, 0.2343], ["Nb", 0.5962, 0.5867, 0.9059], ["Si", 0.3469, 0.4618, 0.4419], ["Si", 0.217, 0.1841, 0.8394], ["O", 0.6745, 0.208, 0.0154], ["O", 0.6735, 0.5915, 0.2948], ["Nb", 0.0728, 0.6135, 0.3963], ["O", 0.1019, 0.4984, 0.8208], ["O", 0.4409, 0.6282, 0.9563], ["Si", 0.2631, 0.8095, 0.3947], ["Si", 0.9878, 0.2818, 0.7335], ["Nb", 0.4937, 0.6424, 0.3052], ["Si", 0.0466, 0.5116, 0.6568], ["O", 0.7484, 0.9998, 0.6369], ["O", 0.0549, 0.8875, 0.0134], ["O", 0.617, 0.8793, 0.0804], ["O", 0.8569, 0.809, 0.5114], ["O", 0.6706, 0.0528, 0.2506], ["O", 0.2369, 0.9122, 0.6848], ["O", 0.6377, 0.9775, 0.8148], ["O", 0.2393, 0.1197, 0.9626], ["O", 0.697, 0.3429, 0.1958], ["O", 0.543, 0.4057, 0.9198], ["Si", 0.351, 0.5971, 0.0534], ["Nb", 0.7699, 0.7274, 0.3867], ["O", 0.9807, 0.6592, 0.9436], ["O", 0.3239, 0.5075, 0.7932], ["Si", 0.2321, 0.4515, 0.8766], ["O", 0.7198, 0.6321, 0.526], ["O", 0.9245, 0.5655, 0.717], ["O", 0.3664, 0.4883, 0.5786], ["O", 0.2591, 0.314, 0.8629], ["O", 0.586, 0.7805, 0.3626], ["O", 0.8933, 0.1875, 0.2451], ["O", 0.2346, 0.1303, 0.4927], ["O", 0.2709, 0.495, 0.0067], ["O", 0.0539, 0.3695, 0.651], ["O", 0.258, 0.1354, 0.2339], ["O", 0.4171, 0.8624, 0.8265], ["O", 0.8775, 0.489, 0.0761], ["O", 0.9053, 0.651, 0.3359], ["O", 0.4269, 0.5639, 0.1737], ["O", 0.9672, 0.8662, 0.7667], ["O", 0.21, 0.7621, 0.8483], ["Nb", 0.8353, 0.8599, 0.6623], ["Nb", 0.5502, 0.9052, 0.9176], ["O", 0.5427, 0.1909, 0.7937], ["O", 0.7704, 0.5443, 0.8652], ["O", 0.1624, 0.5872, 0.6379], ["O", 0.7521, 0.7478, 0.716], ["Nb", 0.609, 0.094, 0.6824], ["O", 0.6194, 0.7425, 0.9068], ["Nb", 0.9367, 0.5049, 0.9041], ["Nb", 0.0539, 0.7943, 0.8999], ["O", 0.4205, 0.2356, 0.0674], ["Nb", 0.0385, 0.4467, 0.1625], ["O", 0.1396, 0.7544, 0.4337], ["O", 0.8896, 0.218, 0.6542], ["O", 0.4787, 0.0386, 0.6018], ["O", 0.0646, 0.4193, 0.0085], ["Nb", 0.7469, 0.4815, 0.184], ["O", 0.466, 0.5033, 0.3865], ["O", 0.2353, 0.853, 0.2623], ["O", 0.4596, 0.0142, 0.2143], ["Si", 0.3033, 0.8079, 0.7612], ["O", 0.5908, 0.5705, 0.7343]]}, "run_times": ["r²SCAN and HSE06 on the channel's crystal in our DFT code (4 atoms): 11 s on 16 vCPUs (Intel Xeon).", "melt and quench of the insulator on the channel with PET-MAD, 10 runs (286 atoms): 634 to 1,940 s each on 16 vCPUs (AMD EPYC, Intel Xeon).", "r²SCAN relaxation of the stack in our DFT code, 10 runs (376 atoms): 416 to 824 s each on 16 vCPUs (AMD EPYC, Intel Xeon).", "melt, quench and vibrations of the glass with PET-MAD, on its energy's gradient, 6 runs (99 atoms): 3,130 to 3,443 s each on 4 vCPUs (AMD EPYC).", "r²SCAN relaxation of the glass in our DFT code, 6 runs (99 atoms): 164 to 548 s each on 16 vCPUs (AMD EPYC, Intel Xeon).", "levels of the glass in our DFT code, once with HSE06 and twice with dielectric-dependent PBE0, 6 runs (99 atoms): 202 to 544 s each on 16 vCPUs (AMD EPYC, Intel Xeon)."]}